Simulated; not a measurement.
{"material": "amorphous Nd₂Ti₂O₇ on monolayer WSe₂", "family": "amorphous insulators on monolayer channels", "design": {"channel": "WSe2", "host": "Ti", "guest": "Nd", "share": 0.5, "nitrogen": 0}, "what": "one cell of amorphous Nd₂Ti₂O₇", "formula": "Nd18Ti18O63", "method": "Quenched from the melt with the learned potential PET-MAD, which also gave the vibrations, and relaxed with its cell in r²SCAN (our DFT code). The gap with vibrations is from one snapshot, so its difference from the gap at rest is noisy. A gap is at Γ. It passes over one filled level for every 20 anions, and up to as many empty ones that are spread over fewer than ten atoms. The optical permittivity is from r²SCAN in VASP.", "check_against_measurements": {"summary": "This method failed its check, against 20 barriers for holes by photoemission on MoS₂ and WS₂ of one or more layers. A change of insulator was 1.31 eV off (root mean square), where 0.5 was allowed and predicting no change gives 1.28. The values were 1.0 eV off, and the worst, one each of TiO₂ and ZnO, 2.5 eV. Three changes of channel on silica were 0.95 eV off, against 0.57. Six conduction edges by internal photoemission were from 0.4 eV too low to 1.4 eV too high. These figures are from before hydrogen was tethered to the anions in the melt. The channel's gap, which the barrier for electrons subtracts, is unchecked, as are the density, the permittivity and the bonds.", "properties": {}}, "known_limit": "Where our DFT code holds a lanthanide's 4f shell in the core, it uses pslibrary's PAW files with an added f projector. That projector was set by agreement with VASP, so a repeat in VASP isn't wholly independent.", "caveats": ["The learned potential treated Nd as La. DFT has Nd with its 4f shell in the core, so the edges leave out any 4f levels.", "By our own rule, a cell is partly crystallised if its cations' strongest Bragg peak is over half a perfect crystal's. Glassy ones have 0.15 to 0.4 of it, and some lie between.", "The hybrid's gaps of these glasses can miss those of real films by about 2 eV either way. Silica's is 9.9 eV against a measured 8.9 (Afanas'ev and Stesmans, 2000)."], "quench_ps": 14.1, "partly_crystallised": false, "density_g_cm3": 5.322, "optical_permittivity_zz": 4.336, "gap_ev": {"r2scan": 3.68, "hse06": 4.867, "dielectric_dependent_pbe0": 5.447, "dielectric_dependent_pbe0_with_vibrations": 5.156}, "cations": {"Nd": {"anions_around": 7.222, "median_bond_angstrom": 2.473}, "Ti": {"anions_around": 5.111, "median_bond_angstrom": 1.884}}, "largest_force_left_ev_angstrom": 0.05, "structure_from_learned_potential": {"lattice_angstrom": [[11.256, 0.0, 0.0], [0.0, 11.256, 0.0], [0.0, 0.0, 11.256]], "sites_fractional": [["Ti", 0.2681, 0.9984, 0.7225], ["Ti", 0.5001, 0.1269, 0.7731], ["O", 0.7924, 0.3564, 0.5908], ["Nd", 0.0087, 0.8411, 0.6594], ["Nd", 0.4294, 0.9527, 0.0539], ["O", 0.1671, 0.4422, 0.494], ["Ti", 0.0209, 0.2347, 0.7448], ["Nd", 0.5039, 0.6054, 0.562], ["O", 0.2652, 0.6449, 0.5989], ["O", 0.9868, 0.6166, 0.5263], ["Ti", 0.2031, 0.7058, 0.1322], ["O", 0.1654, 0.9926, 0.5794], ["O", 0.7997, 0.7632, 0.0542], ["Nd", 0.6594, 0.1359, 0.2296], ["O", 0.3859, 0.1078, 0.6332], ["O", 0.9655, 0.168, 0.1392], ["O", 0.7633, 0.1637, 0.0119], ["Ti", 0.8601, 0.9788, 0.4016], ["O", 0.441, 0.3954, 0.6005], ["O", 0.5905, 0.1946, 0.4559], ["Nd", 0.059, 0.9624, 0.1612], ["Ti", 0.6605, 0.2687, 0.9221], ["O", 0.4524, 0.5848, 0.7947], ["O", 0.6899, 0.6116, 0.8672], ["O", 0.1538, 0.2347, 0.3533], ["O", 0.3163, 0.4334, 0.9346], ["O", 0.0937, 0.6381, 0.7613], ["O", 0.8958, 0.8559, 0.2964], ["Nd", 0.68, 0.7949, 0.2451], ["O", 0.9645, 0.4253, 0.1072], ["Ti", 0.5522, 0.6633, 0.9125], ["O", 0.2409, 0.0747, 0.1249], ["Nd", 0.7551, 0.1639, 0.6081], ["O", 0.1577, 0.8988, 0.7954], ["Nd", 0.2472, 0.2575, 0.5597], ["Ti", 0.3093, 0.1689, 0.2526], ["Ti", 0.5015, 0.3312, 0.4599], ["Ti", 0.9264, 0.749, 0.9602], ["O", 0.9196, 0.5907, 0.9328], ["Nd", 0.777, 0.467, 0.4228], ["O", 0.0662, 0.8221, 0.4541], ["O", 0.2771, 0.3099, 0.1545], ["Ti", 0.9697, 0.7026, 0.3759], ["Ti", 0.0085, 0.1953, 0.4092], ["Nd", 0.1547, 0.447, 0.2902], ["Ti", 0.1394, 0.5551, 0.61], ["O", 0.3724, 0.3008, 0.3734], ["O", 0.5672, 0.462, 0.3968], ["O", 0.0692, 0.7727, 0.0488], ["O", 0.8432, 0.1478, 0.3775], ["O", 0.9405, 0.9931, 0.9846], ["O", 0.5209, 0.7396, 0.4094], ["O", 0.3014, 0.0618, 0.3831], ["O", 0.1923, 0.5475, 0.0936], ["O", 0.5727, 0.3581, 0.02], ["O", 0.071, 0.642, 0.2762], ["Ti", 0.3787, 0.7651, 0.3204], ["Nd", 0.7174, 0.9453, 0.9202], ["O", 0.1719, 0.1701, 0.7467], ["O", 0.3694, 0.8783, 0.6874], ["Ti", 0.1871, 0.9354, 0.4319], ["O", 0.6935, 0.9666, 0.3704], ["O", 0.5615, 0.6137, 0.0678], ["O", 0.3995, 0.2684, 0.804], ["O", 0.6221, 0.2487, 0.7609], ["O", 0.0502, 0.2517, 0.9237], ["O", 0.3506, 0.0454, 0.8641], ["O", 0.017, 0.2096, 0.5685], ["O", 0.4583, 0.132, 0.1978], ["O", 0.4693, 0.8465, 0.2195], ["O", 0.5431, 0.8233, 0.9089], ["O", 0.8217, 0.6389, 0.3208], ["O", 0.7808, 0.3771, 0.9015], ["O", 0.65, 0.9615, 0.1144], ["O", 0.3291, 0.6213, 0.26], ["O", 0.2306, 0.4365, 0.7201], ["O", 0.2199, 0.8389, 0.2442], ["Nd", 0.2779, 0.731, 0.8065], ["Nd", 0.0891, 0.4743, 0.9224], ["O", 0.3218, 0.845, 0.4554], ["O", 0.8898, 0.1461, 0.794], ["O", 0.864, 0.9627, 0.558], ["O", 0.6979, 0.5887, 0.5825], ["Nd", 0.8176, 0.5087, 0.7294], ["O", 0.0029, 0.3929, 0.7374], ["Nd", 0.7586, 0.5175, 0.0539], ["Nd", 0.2582, 0.212, 0.9546], ["Ti", 0.9214, 0.1478, 0.9708], ["Nd", 0.4841, 0.9782, 0.5081], ["O", 0.5615, 0.1034, 0.925], ["O", 0.3136, 0.7516, 0.0217], ["O", 0.8773, 0.8193, 0.8236], ["O", 0.7516, 0.347, 0.2095], ["Nd", 0.4116, 0.4689, 0.1189], ["O", 0.9598, 0.3526, 0.344], ["O", 0.601, 0.027, 0.6862], ["Ti", 0.9066, 0.3113, 0.1951], ["Ti", 0.3764, 0.4252, 0.7805], ["O", 0.0369, 0.0338, 0.3649]]}, "structure_after_r2scan": {"lattice_angstrom": [[11.362, -0.235, 0.112], [-0.235, 11.197, -0.204], [0.112, -0.204, 10.961]], "sites_fractional": [["Ti", 0.2725, 0.976, 0.7235], ["Ti", 0.5021, 0.1266, 0.7801], ["O", 0.8041, 0.3621, 0.5869], ["Nd", 0.0145, 0.8282, 0.6414], ["Nd", 0.4302, 0.9627, 0.0587], ["O", 0.1485, 0.5126, 0.4877], ["Ti", 0.0381, 0.2387, 0.7428], ["Nd", 0.5129, 0.5903, 0.5646], ["O", 0.3205, 0.564, 0.6769], ["O", 0.915, 0.6458, 0.4913], ["Ti", 0.1758, 0.7271, 0.1245], ["O", 0.1786, 0.9764, 0.5735], ["O", 0.7802, 0.7835, 0.034], ["Nd", 0.6577, 0.1369, 0.2454], ["O", 0.3968, 0.0935, 0.6333], ["O", 0.9655, 0.1795, 0.1428], ["O", 0.7641, 0.1717, 0.0158], ["Ti", 0.8583, 0.9828, 0.4035], ["O", 0.4743, 0.3896, 0.6242], ["O", 0.5942, 0.1788, 0.466], ["Nd", 0.0542, 0.9845, 0.1561], ["Ti", 0.6636, 0.2785, 0.9288], ["O", 0.4411, 0.5797, 0.8788], ["O", 0.6869, 0.6001, 0.8723], ["O", 0.1541, 0.2508, 0.3475], ["O", 0.2661, 0.4203, 0.905], ["O", 0.1048, 0.6389, 0.7354], ["O", 0.8855, 0.862, 0.2828], ["Nd", 0.6773, 0.8015, 0.2301], ["O", 0.954, 0.4386, 0.1127], ["Ti", 0.5663, 0.6736, 0.9355], ["O", 0.2398, 0.0844, 0.1172], ["Nd", 0.7634, 0.1691, 0.6108], ["O", 0.1603, 0.8803, 0.7918], ["Nd", 0.2418, 0.1851, 0.5398], ["Ti", 0.3131, 0.1831, 0.2463], ["Ti", 0.5098, 0.3164, 0.4766], ["Ti", 0.9135, 0.7663, 0.9476], ["O", 0.9143, 0.6049, 0.9282], ["Nd", 0.7795, 0.4852, 0.4266], ["O", 0.0587, 0.8217, 0.4348], ["O", 0.2927, 0.3234, 0.1525], ["Ti", 0.9479, 0.7101, 0.3455], ["Ti", 0.0063, 0.2075, 0.4028], ["Nd", 0.161, 0.4639, 0.2857], ["Ti", 0.1587, 0.5068, 0.6432], ["O", 0.3752, 0.2824, 0.398], ["O", 0.5734, 0.4497, 0.4105], ["O", 0.0533, 0.7923, 0.0445], ["O", 0.8383, 0.1531, 0.3847], ["O", 0.9329, 0.001, 0.979], ["O", 0.5379, 0.7327, 0.4142], ["O", 0.2807, 0.0571, 0.365], ["O", 0.196, 0.5651, 0.0808], ["O", 0.5803, 0.3785, 0.0241], ["O", 0.0661, 0.6435, 0.2585], ["Ti", 0.4035, 0.7402, 0.3251], ["Nd", 0.7119, 0.9568, 0.9152], ["O", 0.1652, 0.1432, 0.7527], ["O", 0.3764, 0.8569, 0.6857], ["Ti", 0.1968, 0.9149, 0.4089], ["O", 0.689, 0.9647, 0.3813], ["O", 0.5729, 0.6328, 0.0968], ["O", 0.4125, 0.2705, 0.8219], ["O", 0.6307, 0.247, 0.7643], ["O", 0.0533, 0.2622, 0.9261], ["O", 0.3542, 0.0399, 0.8649], ["O", 0.0262, 0.2113, 0.5665], ["O", 0.4592, 0.1367, 0.2025], ["O", 0.4662, 0.8397, 0.2194], ["O", 0.5434, 0.8323, 0.9127], ["O", 0.807, 0.6307, 0.2664], ["O", 0.7934, 0.3788, 0.9062], ["O", 0.6456, 0.9723, 0.1177], ["O", 0.3418, 0.5945, 0.2694], ["O", 0.2349, 0.356, 0.6712], ["O", 0.1952, 0.8547, 0.2388], ["Nd", 0.2877, 0.723, 0.8185], ["Nd", 0.0659, 0.4755, 0.941], ["O", 0.3266, 0.8291, 0.4447], ["O", 0.8981, 0.1589, 0.7874], ["O", 0.8708, 0.9677, 0.5611], ["O", 0.6959, 0.5864, 0.6013], ["Nd", 0.8213, 0.5113, 0.7362], ["O", 0.0259, 0.4088, 0.734], ["Nd", 0.7549, 0.5253, 0.0682], ["Nd", 0.2534, 0.2094, 0.947], ["Ti", 0.9184, 0.157, 0.968], ["Nd", 0.5093, 0.9573, 0.5231], ["O", 0.5606, 0.1086, 0.9348], ["O", 0.2987, 0.7798, 0.0254], ["O", 0.8748, 0.8218, 0.8033], ["O", 0.7456, 0.3464, 0.2235], ["Nd", 0.3996, 0.4909, 0.0777], ["O", 0.9603, 0.3662, 0.3479], ["O", 0.6105, 0.0207, 0.6967], ["Ti", 0.8987, 0.3202, 0.2004], ["Ti", 0.361, 0.4127, 0.7631], ["O", 0.0273, 0.0448, 0.3612]]}, "run_times": ["r²SCAN and HSE06 on the channel in our DFT code, 2 runs (3 to 12 atoms): 24 to 45 s each on 16 vCPUs (AMD EPYC, Intel Xeon).", "melt, quench and vibrations of the glass with PET-MAD, 6 runs (99 atoms): 1,005 to 1,833 s each on 4 vCPUs (AMD EPYC, Intel Xeon).", "r²SCAN relaxation of the glass in our DFT code, 6 runs (99 atoms): 163 to 929 s each on 16 vCPUs (AMD EPYC, Intel Xeon).", "levels of the glass in our DFT code, once with HSE06 and twice with dielectric-dependent PBE0, 6 runs (99 atoms): 254 to 757 s each on 16 vCPUs (AMD EPYC, Intel Xeon).", "melt and quench of the film with PET-MAD, 16 runs (133 atoms): 672 to 4,160 s each on 4 vCPUs (AMD EPYC, Intel Xeon).", "relaxation of the sheet on the film with PET-MAD and D3, 16 runs (169 atoms): 341 to 634 s each on 4 vCPUs (AMD EPYC, Intel Xeon).", "r²SCAN+rVV10 relaxation of the stack in our DFT code, 16 runs (169 atoms): 128 to 305 s each on 16 vCPUs (AMD EPYC, Intel Xeon)."]}